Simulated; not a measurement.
{"film": "amorphous In–Ga–Zn oxide (In:Ga:Zn = 2:3:1)", "defect": "an oxygen vacancy", "series": "Oxygen vacancies in amorphous In–Ga–Zn oxide (In:Ga:Zn = 2:3:1), from site to site", "method": "Plane-wave PAW DFT in our DFT code, at the one k-point (¼, ¼, ¼) and at the film's own fixed lattice. r²SCAN found the structures, with the middle of a smooth cutoff at 330 eV in the searches and then at 540 eV. HSE06, DD-PBE0 and HISS are single points at those structures, at 510 eV. DD-PBE0 has 1/ε∞ = 0.282 of exact exchange, by the film's calculated ε∞, and HISS is a double range-separated hybrid. An even number of electrons was relaxed without spin, and then tested for a lower magnetic state in r²SCAN, but in the hybrids only at saddles with a narrow gap. \"HSE06, relaxed\" is no single point, but has each structure converged again in HSE06. At each charge DFT relaxed starting structures about the site, and for a full shell that stayed there a learned potential proposed more. The lowest form at the site was taken, which needn't be the lowest in the cell. Where hops were searched, it then settled, step by step, into any lower minimum that it reaches with its electrons kept, either over less than 0.2 eV or, if that minimum is no hop away, by a way no higher than its lowest hop. Values are for the settled form unless they say otherwise. A vacancy lies at that O site of the perfect film which is left over when all O are matched to those by the least movement, so it can move while trapped electrons stay on some of the same metals. An ionised one often settles at another site, and its main level then includes that move. Annealing, which wasn't done, would let an ionised one find lower sites and the glass close up further about it, and so raise its levels. A formation energy has the Fermi level at the conduction edge, counts O from ½O₂ and H from ½H₂ at rest, and has Kumagai and Oba's correction for a charge's images. A level (q/q′) is the Fermi level at which those charges tie. Levels are counted from the same method's conduction edge in the perfect cell, with its atoms at rest, so a negative one is in the gap and a positive one in the band. That edge is at Γ, from a 2×2×2 mesh. Electrons that spread over more than a quarter of the atoms are the band's, and give no value. Atoms' shares and charges, lengths and harmonic wavenumbers are r²SCAN's. A free energy adds the ideal gas and three modes for each atom that comes or goes, and no other change in the film's vibrations or edges. To see whether the glass itself had relaxed, each full shell's form was undone, with any missing O put back in the best of up to 25 holes. A form one hop away wasn't, and may include such a gain. It's the end of one of the lowest few hops, and others may end lower. In, Ga and Zn count as bonded to O within 2.65, 2.35 and 2.5 Å, and to H within 2.45, 2.2 and 2.25. A bond to O is broken or made if it passes that by 0.15 Å on both sides. Coordinates are in Å from the O, the vacant site, the H or the middle of two H.", "film's_making": "The film is modelled by 8 cubic, periodic and stoichiometric cells of 174 atoms, with no surface and no hydrogen of their own. A learned potential cooled each from a melt, at 10 K/ps from 1,900 to 700 K, at no pressure. r²SCAN relaxed the cells to zero pressure, though a cube keeps a shear stress of about 1 GPa, and aged them: it put a vacancy (neutral, and +2) or a proton at each O, or a hydride beside each metal atom, relaxed, undid that and relaxed again, and kept any form that was over 0.04 eV lower with no O–O or metal–metal bond. A wider search can still find lower ones. A sputtered or ALD film isn't made so, and its structure may differ.", "known_errors": "At 34 sites r²SCAN's search was repeated with twice the effort and another seed. Of their 60 forms, 49 kept their energy within 0.05 eV. Seven came out lower, by up to 0.4 eV (about 30% of r²SCAN's gap), and four higher, by up to 0.75. Forms in five compositions were relaxed again in cells eight times as large, in r²SCAN at the lower cutoff and with no new search. Some bare vacancies then gave their electrons to the band, and fell by 0.4 to 1.5 eV (30% of r²SCAN's gap or more), so the small cell can hold forms that a film wouldn't. They were all three neutral ones whose filled level lay within 0.3 eV of the conduction edge, three of 13 from there to 0.7, and seven of nine at +1 within 0.6, but none of 13 deeper forms. With electrons kept at the defect, 39 levels moved by 0.05 eV (root mean square; 4% of that gap), and 81 formation energies by 0.06, but 20 others, in which more than five atoms move over 0.5 Å, by 0.18 (15%). At the same structures, 16 r²SCAN levels differed in VASP by 0.04 eV, and 40 formation energies by 0.07 (root mean squares; 3 and 5% of the gap). From each method's conduction edge, 29 levels lay on average 0.57 eV higher in r²SCAN than in the RPA with G₀W₀'s edge, and 0.40 higher in HSE06 (19 and 14% of G₀W₀'s gap). DD-PBE0's and HISS's differed from the RPA's by 2 and 5% of it (root mean squares), though their gaps are 17% wider. Where the ionised vacancy barely stays at its site, how far it settles depends on the search. ", "lab_check": "We found no measured thermodynamic level or formation energy of this defect in an amorphous film, so those and their trends with composition are unchecked. In crystalline ZnO, each method makes the vacancy deep, with no stable +1 charge, as is observed. Its filled level's depth there was 32% (1.0 eV) less than its absorption peak's energy in HSE06, which misses our bar of 0.8 eV, and 9 to 11% less in DD-PBE0 and HISS. With no bar set, 53 neutral vacancies' filled levels in amorphous InGaZnO₄ were compared with the mean optical depths of states in two sorts of transistor, which were put down to vacancies only by comparison with DFT. On average HSE06's were 17 and 31% too shallow, DD-PBE0's 36 and 13% too deep, and HISS's within 15%. HSE06's gap of amorphous InGaZnO₄ is 21% under measured ones, and DD-PBE0's and HISS's are 8 to 9% over.", "cell": {"atoms": "In24 Ga36 Zn12 O102", "side_Å": 12.98, "film's_density_g/cm³": 5.81}, "site": "cell 7, site 124 (InGa2), an O that was chosen at random, apart from its cell's others", "that_O_in_the_perfect_film": {"its_metals_(and_how_many_O_each_has)": "Ga at 1.84 Å (4 O), Ga at 1.87 Å (5 O), In at 2.07 Å (5 O)", "Bader_charge_e": -1.32, "electron's_potential_energy_over_the_mean_at_O_eV": -0.47, "atoms_within_3.5_Å_xyz": "O 0.00 0.00 0.00; Ga -0.58 1.74 -0.02; Ga -0.16 -1.32 -1.31; In 0.82 -0.70 1.76; O 1.67 -2.10 -0.67; O 0.21 2.42 -1.57; O 0.68 -0.52 -2.77; O -2.41 1.77 -0.03; O -0.52 0.40 2.96; O -1.97 -0.86 -2.18; O -1.07 -2.85 -0.78; O -0.06 2.97 1.25; O 2.48 0.94 1.83; Ga 1.23 1.32 -2.68; O -0.35 -2.38 2.19; O 2.77 0.73 -1.77"}, "cell's_gap_eV": {"r²SCAN": 1.61, "HSE06": 2.69, "DD-PBE0": 3.7, "HISS": 3.66, "HSE06, relaxed": 2.75}, "calculated_static_permittivity_in_the_correction": 12.9, "charges": [{"charge": "+2", "starting_structures": "29, of which 7 went to another place or bonding", "film's_change": {"furthest_move": "Zn by 1.32 Å", "move_over_0.5_Å": "2 Zn, 11 O, 2 Ga and 3 In", "bonds_broken": "3 In–O, 1 Ga–O and 5 Zn–O", "bonds_made": "4 In–O, 4 Ga–O and 3 Zn–O"}, "atoms_within_3.5_Å_xyz": "Ga -0.70 1.79 0.42; O -0.65 0.48 1.79; In 1.00 -0.93 1.43; O 0.22 2.05 -1.18; O 0.86 -0.64 -2.51; O 1.99 -1.95 -0.23; O 2.38 0.79 1.62; Ga -0.40 -1.97 -2.25; O -1.09 -2.74 -0.78; Ga 1.21 1.27 -2.52; O -2.49 1.82 0.08; O -0.41 -2.32 2.07; O 2.86 0.78 -1.70; O -2.08 -1.09 -2.52; Ga 2.96 -1.04 -1.52", "formation_energy_eV": {"r²SCAN": 4.47, "HSE06": 4.82, "DD-PBE0": 5.76, "HISS": 6.15, "HSE06, relaxed": 4.94}, "of_which_the_images'_correction_in_r²SCAN_eV": 0.42, "a_lower_form_one_hop_away": {"hop": "the vacancy moves", "barrier_in_r²SCAN_eV": 0.39, "formation_energy_eV": {"r²SCAN": 3.84, "HSE06": 4.14, "DD-PBE0": 5.04, "HISS": 5.3, "HSE06, relaxed": 4.27}}}, {"charge": "+1", "starting_structures": "10, of which 1 gave electrons to the conduction band", "trapped_electrons": {"of_the_highest_filled_level": "Ga with 3 O has 22% (and gains 0.40 e), In with 4 O has 18% (and gains 0.34 e)", "closest_of_those_metals": "Ga–In at 3.09 Å, against 3.33 in the perfect film"}, "film's_change": {"furthest_move": "O by 1.98 Å", "move_over_0.5_Å": "7 O, 1 Zn, 4 Ga and 1 In", "bonds_broken": "2 Ga–O and 1 Zn–O", "bonds_made": "3 In–O, 4 Ga–O and 2 Zn–O"}, "trapped_electrons'_Kohn–Sham_level_eV": {"r²SCAN": -1.45, "HSE06": -2.14, "DD-PBE0": -3.08, "HISS": -2.84, "HSE06, relaxed": -2.12}, "formation_energy_eV": {"r²SCAN": 4.35, "HSE06": 4.53, "DD-PBE0": 5.03, "HISS": 5.38, "HSE06, relaxed": 4.62}, "of_which_the_images'_correction_in_r²SCAN_eV": 0.11}, {"charge": "0", "starting_structures": "28", "trapped_electrons": {"of_the_highest_filled_level": "Ga with 3 O has 20% (and gains 0.61 e), In with 3 O has 19% (and gains 0.60 e)", "closest_of_those_metals": "Ga–In at 2.69 Å, against 3.33 in the perfect film"}, "film's_change": {"furthest_move": "O by 1.99 Å", "move_over_0.5_Å": "8 O, 1 Zn, 4 Ga and 1 In", "bonds_broken": "2 Ga–O and 1 Zn–O", "bonds_made": "3 In–O, 4 Ga–O and 2 Zn–O"}, "atoms_within_3.5_Å_xyz": "Ga -0.37 1.55 0.17; In 0.57 -0.61 1.47; O 0.08 -0.30 -2.55; Ga 0.18 -2.03 -1.91; O -2.23 1.71 0.12; O 0.20 2.43 -1.46; O 1.70 -2.19 -0.85; O -0.59 0.26 3.05; O -0.48 -2.43 1.91; Ga 1.11 1.33 -2.64; O -1.26 -2.79 -1.19; O 0.00 3.02 1.30; O 2.69 0.63 -1.98; O 2.62 1.09 1.88; O -3.13 -1.40 0.26", "trapped_electrons'_Kohn–Sham_level_eV": {"r²SCAN": -1.28, "HSE06": -1.98, "DD-PBE0": -2.9, "HISS": -2.61, "HSE06, relaxed": -2.06}, "formation_energy_eV": {"r²SCAN": 3.38, "HSE06": 3.22, "DD-PBE0": 3.28, "HISS": 3.63, "HSE06, relaxed": 3.25}}], "level_(+2/0)_from_the_conduction_edge_eV": {"r²SCAN": -0.54, "HSE06": -0.8, "DD-PBE0": -1.24, "HISS": -1.26, "HSE06, relaxed": -0.85}, "that_level_with_the_lower_forms_one_hop_away_eV": {"r²SCAN": -0.23, "HSE06": -0.46, "DD-PBE0": -0.88, "HISS": -0.83, "HSE06, relaxed": -0.51}, "stable_charge_at_the_conduction_edge,_before_any_hop": {"r²SCAN": "0", "HSE06": "0", "DD-PBE0": "0", "HISS": "0", "HSE06, relaxed": "0"}, "those_methods_agree_on_it": true, "levels_with_every_charge_at_the_chosen_site_eV": {"(+2/+1)": {"r²SCAN": -0.12, "HSE06": -0.28, "DD-PBE0": -0.73, "HISS": -0.78, "HSE06, relaxed": -0.33}, "(+1/0)": {"r²SCAN": -0.97, "HSE06": -1.31, "DD-PBE0": -1.75, "HISS": -1.75, "HSE06, relaxed": -1.37}}, "correlation_energy_U_there,_the_second_electron's_level_less_the_first's_eV": {"r²SCAN": -0.85, "HSE06": -1.02, "DD-PBE0": -1.02, "HISS": -0.97, "HSE06, relaxed": -1.04}, "notes": ["At charge 0, the film doesn't go back once the defect is undone, but in r²SCAN stays 0.11 eV over where it began.", "HSE06's relaxation of the perfect film moved an atom by 0.5 Å, so its formation energies may include a change of the film's own."], "note_on_the_runs": "A run of rough relaxations has up to four, with the time of all and the steps of the longest.", "run_times": ["rough r²SCAN relaxations of a search, in our DFT code, 6 runs (173 atoms): 59 to 543 s each on 8 vCPUs (AMD EPYC).", "relaxations with a learned potential, and not DFT, 2 runs (173 atoms): 6 to 12 s each on one shared H100.", "rough r²SCAN relaxations of a search, in our DFT code, 48 runs (173 to 174 atoms): 100 to 2,392 s each on 4 vCPUs (AMD EPYC, Intel Xeon).", "r²SCAN relaxation and single point, in our DFT code, 5 runs (173 to 174 atoms): 172 to 1,310 s each on 8 vCPUs (AMD EPYC, Intel Xeon).", "single points in HSE06, DD-PBE0, HISS, with the search for lower states, in our DFT code, 3 runs (173 atoms): 43 to 176 s each on one H100.", "HSE06 relaxation and single point, in our DFT code, 3 runs (173 atoms): 29 to 69 s each on one H100.", "the molecule O₂ in each method, in our DFT code (2 atoms): 42 s on one H200.", "r²SCAN force constants by finite differences, in our DFT code (174 atoms): 198 s on 8 vCPUs (AMD EPYC).", "rough r²SCAN relaxations of a search, in our DFT code (174 atoms): 10 s on one H200.", "r²SCAN relaxation and single point, in our DFT code (174 atoms): 14 s on one H200.", "single points in HSE06, DD-PBE0, HISS, with the search for lower states, in our DFT code (174 atoms): 54 s on one H200.", "HSE06 relaxation and single point, in our DFT code (174 atoms): 26 s on one H200.", "single points in r²SCAN, HSE06, DD-PBE0, HISS, with the search for lower states, in our DFT code (174 atoms): 125 s on one H200.", "single points in HSE06, with the search for lower states, in our DFT code (174 atoms): 35 s on one H200."]}